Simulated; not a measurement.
{"series": "on bare monoclinic HfO₂(-111): first MMe₃ dissociates at its bond to Me; and in this step the fragment gives Me to the face", "what_changes": "the central atom M", "about": "These values are gathered from the members' own records, and the series may have further members that aren't given here. A pair of members is compared in the methods that have both. The methods disagree on it if two put it in opposite orders, each by more than any stated margin, and it's otherwise too close to tell if one is within that margin. Signs are counted likewise. A percentage is null where the mean size is within the margin. Agreement between methods doesn't show that they're right.", "quantities": [{"quantity": "the barrier from the lowest earlier minimum on the surface to the saddle, in eV", "methods_and_checks": ["Plane-wave PAW DFT on slabs in VASP 6.6.1, with no zero-point terms. A learned potential proposed the structures, r²SCAN+rVV10 converged them, and any other method is a single point on those. This sort of step hasn't been checked against measurements. Where 17 of our saddles' energies from the gas were set against experiments, mostly for small molecules on silicon and metals, r²SCAN+rVV10 was off by 0.38 eV on average (70% of their mean size), and too low in 16. On the same structures the error was 0.30 eV (55%) in rev-vdW-DF2, 0.28 eV (51%) in RPBE. These checks, and any counts of repeated searches, are from calculations in our DFT code, another code. On our DFT code's structures for 81 cases, VASP's barriers and energies differed from that code's by a mean 0.016 eV in r²SCAN+rVV10 (1.4% of their mean size), by 0.009 eV or less in HSE06-D3(BJ) and RPBE (under 1%), and by 0.031 eV in rev-vdW-DF2 (3%). In the 38 quickest of 64 cases that were repeated whole, r²SCAN+rVV10's values differed by a median 0.013 eV (1%). But three of those searches ended with another path or site, and had values up to fourfold, or 1.5 eV, apart. RPBE has no dispersion term, so can put a state that dispersion binds, as it does a large adsorbed molecule, far too high. The methods' agreement is therefore also counted without it."], "members": [{"member": "Al", "r²SCAN+rVV10": 0.84, "HSE06-D3(BJ)": 0.91, "rev-vdW-DF2": 0.85, "RPBE": 1.05}, {"member": "In", "r²SCAN+rVV10": 1.1, "HSE06-D3(BJ)": 1.21, "rev-vdW-DF2": 1.14, "RPBE": 1.37}], "agreement": {"margin": 0.03, "all methods but RPBE": {"on_each_member's_sign": {"agree": 2, "disagree": 0}, "on_each_pair's_order": {"agree": 1, "disagree": 0}}, "all methods": {"on_each_member's_sign": {"agree": 2, "disagree": 0}, "on_each_pair's_order": {"agree": 1, "disagree": 0}}, "HSE06-D3(BJ) against r²SCAN+rVV10": {"on_each_member's_sign": {"agree": 2, "disagree": 0}, "on_each_pair's_order": {"agree": 1, "disagree": 0}, "mean_difference": 0.09, "mean_absolute_difference_as_percent_of_the_mean_size": 9.3, "mean_absolute_difference_in_changes_between_members_as_percent_of_their_mean_size": 15.4}, "rev-vdW-DF2 against r²SCAN+rVV10": {"on_each_member's_sign": {"agree": 2, "disagree": 0}, "on_each_pair's_order": {"agree": 1, "disagree": 0}, "mean_difference": 0.025, "mean_absolute_difference_as_percent_of_the_mean_size": 2.6, "mean_absolute_difference_in_changes_between_members_as_percent_of_their_mean_size": 11.5}, "RPBE against r²SCAN+rVV10": {"on_each_member's_sign": {"agree": 2, "disagree": 0}, "on_each_pair's_order": {"agree": 1, "disagree": 0}, "mean_difference": 0.24, "mean_absolute_difference_as_percent_of_the_mean_size": 24.7, "mean_absolute_difference_in_changes_between_members_as_percent_of_their_mean_size": 23.1}}}, {"quantity": "the largest rise on the whole way from the reactants to the products, any desorption included, in eV", "methods_and_checks": ["Plane-wave PAW DFT on slabs in VASP 6.6.1, with no zero-point terms. A learned potential proposed the structures, r²SCAN+rVV10 converged them, and any other method is a single point on those. This sort of step hasn't been checked against measurements. Where 17 of our saddles' energies from the gas were set against experiments, mostly for small molecules on silicon and metals, r²SCAN+rVV10 was off by 0.38 eV on average (70% of their mean size), and too low in 16. On the same structures the error was 0.30 eV (55%) in rev-vdW-DF2, 0.28 eV (51%) in RPBE. These checks, and any counts of repeated searches, are from calculations in our DFT code, another code. On our DFT code's structures for 81 cases, VASP's barriers and energies differed from that code's by a mean 0.016 eV in r²SCAN+rVV10 (1.4% of their mean size), by 0.009 eV or less in HSE06-D3(BJ) and RPBE (under 1%), and by 0.031 eV in rev-vdW-DF2 (3%). In the 38 quickest of 64 cases that were repeated whole, r²SCAN+rVV10's values differed by a median 0.013 eV (1%). But three of those searches ended with another path or site, and had values up to fourfold, or 1.5 eV, apart. RPBE has no dispersion term, so can put a state that dispersion binds, as it does a large adsorbed molecule, far too high. The methods' agreement is therefore also counted without it."], "members": [{"member": "Al", "r²SCAN+rVV10": 0.84, "HSE06-D3(BJ)": 0.91, "rev-vdW-DF2": 0.85, "RPBE": 1.05}, {"member": "In", "r²SCAN+rVV10": 1.1, "HSE06-D3(BJ)": 1.21, "rev-vdW-DF2": 1.14, "RPBE": 1.37}], "agreement": {"margin": 0.03, "all methods but RPBE": {"on_each_member's_sign": {"agree": 2, "disagree": 0}, "on_each_pair's_order": {"agree": 1, "disagree": 0}}, "all methods": {"on_each_member's_sign": {"agree": 2, "disagree": 0}, "on_each_pair's_order": {"agree": 1, "disagree": 0}}, "HSE06-D3(BJ) against r²SCAN+rVV10": {"on_each_member's_sign": {"agree": 2, "disagree": 0}, "on_each_pair's_order": {"agree": 1, "disagree": 0}, "mean_difference": 0.09, "mean_absolute_difference_as_percent_of_the_mean_size": 9.3, "mean_absolute_difference_in_changes_between_members_as_percent_of_their_mean_size": 15.4}, "rev-vdW-DF2 against r²SCAN+rVV10": {"on_each_member's_sign": {"agree": 2, "disagree": 0}, "on_each_pair's_order": {"agree": 1, "disagree": 0}, "mean_difference": 0.025, "mean_absolute_difference_as_percent_of_the_mean_size": 2.6, "mean_absolute_difference_in_changes_between_members_as_percent_of_their_mean_size": 11.5}, "RPBE against r²SCAN+rVV10": {"on_each_member's_sign": {"agree": 2, "disagree": 0}, "on_each_pair's_order": {"agree": 1, "disagree": 0}, "mean_difference": 0.24, "mean_absolute_difference_as_percent_of_the_mean_size": 24.7, "mean_absolute_difference_in_changes_between_members_as_percent_of_their_mean_size": 23.1}}}, {"quantity": "the reaction energy, in eV", "methods_and_checks": ["Plane-wave PAW DFT on slabs in VASP 6.6.1, with no zero-point terms. A learned potential proposed the structures, r²SCAN+rVV10 converged them, and any other method is a single point on those. This sort of step hasn't been checked against measurements. Where 17 of our saddles' energies from the gas were set against experiments, mostly for small molecules on silicon and metals, r²SCAN+rVV10 was off by 0.38 eV on average (70% of their mean size), and too low in 16. On the same structures the error was 0.30 eV (55%) in rev-vdW-DF2, 0.28 eV (51%) in RPBE. These checks, and any counts of repeated searches, are from calculations in our DFT code, another code. On our DFT code's structures for 81 cases, VASP's barriers and energies differed from that code's by a mean 0.016 eV in r²SCAN+rVV10 (1.4% of their mean size), by 0.009 eV or less in HSE06-D3(BJ) and RPBE (under 1%), and by 0.031 eV in rev-vdW-DF2 (3%). In the 38 quickest of 64 cases that were repeated whole, r²SCAN+rVV10's values differed by a median 0.013 eV (1%). But three of those searches ended with another path or site, and had values up to fourfold, or 1.5 eV, apart. RPBE has no dispersion term, so can put a state that dispersion binds, as it does a large adsorbed molecule, far too high. The methods' agreement is therefore also counted without it."], "members": [{"member": "Al", "r²SCAN+rVV10": 0.7, "HSE06-D3(BJ)": 0.72, "rev-vdW-DF2": 0.74, "RPBE": 0.93}, {"member": "In", "r²SCAN+rVV10": 1.08, "HSE06-D3(BJ)": 1.18, "rev-vdW-DF2": 1.12, "RPBE": 1.34}], "agreement": {"margin": 0.03, "all methods but RPBE": {"on_each_member's_sign": {"agree": 2, "disagree": 0}, "on_each_pair's_order": {"agree": 1, "disagree": 0}}, "all methods": {"on_each_member's_sign": {"agree": 2, "disagree": 0}, "on_each_pair's_order": {"agree": 1, "disagree": 0}}, "HSE06-D3(BJ) against r²SCAN+rVV10": {"on_each_member's_sign": {"agree": 2, "disagree": 0}, "on_each_pair's_order": {"agree": 1, "disagree": 0}, "mean_difference": 0.06, "mean_absolute_difference_as_percent_of_the_mean_size": 6.7, "mean_absolute_difference_in_changes_between_members_as_percent_of_their_mean_size": 21.1}, "rev-vdW-DF2 against r²SCAN+rVV10": {"on_each_member's_sign": {"agree": 2, "disagree": 0}, "on_each_pair's_order": {"agree": 1, "disagree": 0}, "mean_difference": 0.04, "mean_absolute_difference_as_percent_of_the_mean_size": 4.5, "mean_absolute_difference_in_changes_between_members_as_percent_of_their_mean_size": 0.0}, "RPBE against r²SCAN+rVV10": {"on_each_member's_sign": {"agree": 2, "disagree": 0}, "on_each_pair's_order": {"agree": 1, "disagree": 0}, "mean_difference": 0.245, "mean_absolute_difference_as_percent_of_the_mean_size": 27.5, "mean_absolute_difference_in_changes_between_members_as_percent_of_their_mean_size": 7.9}}}]}